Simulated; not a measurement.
{"formula": "Li3AlN2", "space_group": "Ia-3", "property": "point defect", "of": {"defect": "interstitial H"}, "method": {"name": "DD-RSH-CAM supercell at one k-point, with the atoms held where r²SCAN left them after a search in PBEsol, and corrected for its size", "program": "VASP 6.6.1, with our DFT code for the band gap and the permittivities, and pydefect 0.10.1 for the correction", "known_error": "Hydrogen's levels were 0.13 eV from measured ones on average in eight semiconductors, though in wide gaps it came out deep where a shallow state is also seen."}, "notes": ["Charges from +1 to −1 were calculated, in a supercell of 96 atoms whose images lie 9.4 Å apart. There, at one mean-value k-point, away from Γ, VASP relaxed twelve defect structures with PBEsol, and then, with r²SCAN, the best at each charge that the defect held. A relaxation stops, often at its first step in the second functional, once it is predicted to gain under 4 meV more in the first or 8 meV in the second, and that gain is counted. One that runs out of steps may have up to 50 meV left. The size correction (after Kumagai and Oba) uses a static permittivity of 9.0.", "Only its likeliest places were calculated, so a lower one may have been missed. Only the nearest neighbours are listed, so longer bonds may be left out.", "The remaining notes are on the crystal's structure and ground state.", "The gap in r²SCAN is typically 20 to 30% too narrow, by our tests."], "caution": "Some of these results are doubtful; see the notes after them.", "values": {"host_band_gap_eV": 5.16, "stable_charges": null, "transition_levels": [{"charges": "+1/-1", "above_valence_band_eV": null, "below_conduction_band_eV": null}]}, "structure": {"cell": {"a": 9.425}, "sites": [["Li", "48e", 0.1112, 0.1515, 0.3757], ["Al", "16c", 0.1154, 0.1154, 0.1154], ["N", "8a", 0, 0, 0], ["N", "24d", 0.217, 0, 0.25]], "relaxed_in": "r²SCAN", "starting_structure": "a measured one from the Crystallography Open Database"}, "ground_state": {"method": "r²SCAN", "program": "our DFT code", "energy_above_hull_meV_per_atom": 0, "magnetic_order": "none"}, "notes_on_the_results": {"notes": ["VASP then ran DD-RSH-CAM on two of the defect's structures and on the perfect cell, with the atoms held. Those are the states that were stable in r²SCAN or might become so, and the hybrid hasn't tested any other charge. The valence-band top is the perfect cell's highest level, moved by r²SCAN's step from its k-point to the true top, and the gap of 5.2 eV is DD-RSH-CAM's by our DFT code. DD-RSH-CAM's share of exact exchange falls from 100% at short range to 24% at long range, which is the inverse of the crystal's electronic permittivity, and is half way between at 0.4 Å.", "As the Fermi level rises through the gap, the defect's charge seems to go from +1 to −1. (+1/−1) isn't settled: at a charge of 0, the search for a trapped electron found only one that has at most a quarter of its orbital on any one atom, and whose depth this method can't give. Such a carrier can still be a small polaron that one atom shares with its neighbours. By r²SCAN or r²SCAN+rVV10, with the self-interaction taken out, most that we examined had over two thirds of their orbital on seven atoms. Whatever that state's energy, the charges +1 and −1 cross 3.52 eV above the valence-band top and 1.64 eV below the conduction-band bottom, so the donor level is at least that deep. The charge of −1 may not be stable at all, since the state at a charge of 0 may lie lower.", "Counting from the valence-band top, the study from r²SCAN's energies, in HSE06's gap of 4.1 eV, has (+1/−1) unsettled at 2.85 eV.", "At a charge of +1, it has 1 N at 1.01 Å. At a charge of −1, it has 6 Li at 1.91 Å and 2 Al at 2.16 Å."]}, "run_times": {"this_property": ["Our DFT code, r²SCAN DFPT permittivity and Born charges with their ground state (48 atoms, 3×3×3 k-mesh, further k-points of its own for the field's response): 13 s on 16 vCPUs (AMD EPYC).", "Our DFT code, RPA@r²SCAN dielectric matrix at one q-point with its ground state (48 atoms, 1 k-point, 1,747 empty bands, 150 eV screening cutoff): 43 s on 16 vCPUs (Intel Xeon).", "Our DFT code, DD-RSH-CAM single point (48 atoms, 3×3×3 k-mesh): 57 s on 16 vCPUs (Intel Xeon).", "Our DFT code, DD-RSH-CAM's screened stand-in single point with band energies (48 atoms, 3×3×3 k-mesh, bands at 2 k-points): 84 s on 16 vCPUs (Intel Xeon).", "Our DFT code, r²SCAN single point (48 atoms, 3×3×3 k-mesh): 11 s on 4 vCPUs (Intel Xeon Platinum 8488C).", "Our DFT code, HSE06 single point with band energies (48 atoms, 3×3×3 k-mesh, bands at 2 k-points): 88 s on 16 vCPUs (Intel Xeon).", "Our DFT code, r²SCAN single point with band energies (48 atoms, 4×4×4 k-mesh, bands at 4 k-points): 7 s on 16 vCPUs (Intel Xeon).", "Our DFT code, r²SCAN DFPT Γ-point phonons, permittivity and Born charges with their ground state (48 atoms, 3×3×3 k-mesh, further k-points of its own for the field's response): 2.5 min on 4 vCPUs (Intel Xeon 6975P-C).", "pydefect, finite-size charge corrections, 20 runs: 2 to 3 s each on 4 vCPUs (AMD EPYC), summing to 44 s.", "Its runs, timed or not, include those on the perfect crystal, and the semilocal search for the defect's structures."]}}